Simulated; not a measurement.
{"step": "Si2Cl6* → 2 SiCl3*", "covered_by": "O*, 20 in the cell, or 14.8 a nm²", "face": "Mo₃Si(110)", "about": "Part of a network of reactions for the thermal atomic layer deposition of Mo3Si on itself. The slab was cut from the crystal at rev-vdW-DF2's lattice (a = 4.891 Å), and is 6.7 Å thick, with its lowest 44% of atoms held and Si outermost. In rev-vdW-DF2 it had the lowest surface energy of 15 endings of 5 low-index faces that aren't polar, each in its smallest cell, at chemical potentials midway between those of the film's equilibria with its two neighbouring solids. In rev-vdW-DF2's tests of this slab with Cl, CO and an adatom, a finer k-mesh than the energies' moved an energy of adsorption by up to 0.008 eV (0.5%), a wider cell (where the site was the same) by 0.005 eV (0.3%), and more held layers by 0.05 eV (3.1%), where the percentages are of those energies' mean size.", "method": "Plane-wave PAW DFT in our DFT code. rev-vdW-DF2 made the structures and vibrations, from starts that learned potentials proposed, and r²SCAN+rVV10, optB88-vdW and RPBE are single points on those structures. optB88-vdW is close kin to rev-vdW-DF2, so their agreement shows little. RPBE has no dispersion, so it binds large fragments too weakly, to the slab and to each other. A star marks what is adsorbed. Energies are electronic, with no zero-point energy unless they say so. PET-MAD ran with D3 dispersion. The slab is Mo48Si24, with its lowest 32 atoms held, in a cell of 1.35 nm² by 27.5 Å, with a dipole correction. Its k-mesh is 2×2 shifted for structures and 3×3 shifted for energies, which are extrapolated from a Gaussian smearing of 0.2 eV. Each energy had a search for lower electronic states. rev-vdW-DF2's also tested for a magnet, and the other methods have spin only where it found one. In a bond or a structure the slab's atoms are marked (s) and the layer's (l), and z is from the slab's highest atom under the layer alone. Atoms count as bonded within 1.22 times the sum of their covalent radii plus 0.1 Å, and hollows of different stacking aren't told apart. Wavenumbers are with the slab held still, so by the reduced mass the stretch of a bond to one of its atoms is too low, by up to about half where that atom is much the lighter. The layer is held still too, so the stretch of a heavy atom's bond to one of its light atoms can be several times too low. The layer's copies are spectators, and whatever the equation names is added to them. Every structure has that same count, which stay whole on the slab but are arranged anew, and its energy is taken against the layer alone, as its own search arranged it, which needn't be the lowest way. What is added can squeeze the spectators into the rest of a small cell, which can cost more than on a wide face at this coverage. Only a metal atom that is added, bare or in a complex, may bond to spectators, and not if one of its ligands is their like. Any other bond to one counts as another species, and so as another step. Whether such a layer would form, or last at a process's temperature, isn't tested here. Each reactant and product is at its lowest found, in a cell of its own with the whole layer. But Si2Cl6* was sought by landing the free molecule, so a lower form may lie behind a barrier. A path may pass through such a form, and the values still count from the given one.", "the_layer_alone_in_rev-vdW-DF2": {"copies_by_their_bonds": {"O to 2 Mo and 1 Si": 14, "O to 1 Mo and 1 Si": 4, "O to 2 Si": 2}, "it_rebuilds_the_face": "It moves atoms of the slab by up to about 1.1 Å."}, "search": "The learned potential PET-MAD began 36 scans and 80 guesses with the bonds half made, tried tops in 96 further arrangements of the spectators, and refined the lowest.", "known_errors": ["Against 15 barriers of small molecules on Ru, Rh, Ir and NiAl, derived from measurements (three are those of functionals that match molecular beams, one of them RPBE), the mean absolute error was 0.41 eV (46% of the mean size) in rev-vdW-DF2, 0.50 (55%) in r²SCAN+rVV10, 0.35 (39%) in optB88-vdW and 0.16 (18%) in RPBE. On average rev-vdW-DF2 put the 7 from the gas 0.56 eV (77%) too low, the 5 splittings on the surface 0.29 eV (31%) too low and the 3 recombinations 0.28 eV (22%) too high. In rev-vdW-DF2, 29 differences between them of over 0.2 eV (0.87 on average) were 58% off, and 86% had the right sign. So rev-vdW-DF2 missed our pass mark (0.2 eV and 25%, with differences under 50% off and 85% right in sign). RPBE met it. Trends between faces are barely tested. No measured case had a halogen, a precursor or a large ligand, or was on Mo or a silicide.", "That check is of clean faces. Among spectators only two values were checked, water's binding among O on Ru and CO's barrier to burning among O on Rh (with 0.44 of a layer, against the measured 0.5), and the mean absolute error was 0.18 eV (20% of the mean size) in rev-vdW-DF2, 0.33 (37%) in r²SCAN+rVV10, 0.18 (21%) in optB88-vdW and 0.27 (30%) in RPBE. These are too few for a pass.", "A lower arrangement may exist. A fragment that is no step's reactant has seldom had such a start.", "Of 161 random states and tops on covered faces, a search twice as long from another seed found one lower by over 0.1 eV for 29 (18%), by 1.12 eV at most, and only a higher one for 25. It found one for 1 of the 2 that had none.", "In 14 random cases with no spin in the narrower cells, VASP's r²SCAN+rVV10 gave the saddles' heights over their two ends within 0.008 eV of this program's on average (1.0% of their mean size), and 0.04 eV at worst."], "outcome": "Its barrier is unknown, which doesn't show that the step is slow. The search with the potential found no path from these reactants to these products. That may mean that the layer leaves it no room or reacts with it, or only that the search failed.", "notes": ["Si2Cl6* is bound differently on the clean face (Cl to 1 Mo (×3)), so the two faces' values are of unlike states."], "notes_on_the_results": {"doubts": ["Si2Cl6*, with the layer, moves an atom of the slab by about 1.66 Å, so it doesn't simply lie on the face as that was cut."]}, "run_times": ["a search for a fragment's layers with the learned potential PET-MAD (104 atoms): 3,660 s on 16 vCPUs (AMD EPYC).", "anneals by molecular dynamics, and relaxations with a learned potential, and not DFT (92 atoms): 104 s on one shared H100.", "relaxations with a learned potential, and not DFT (92 atoms): 2 s on one shared H100.", "rev-vdW-DF2 relaxation of a slab in our DFT code, 4 runs (92 atoms): 96 to 143 s each on 16 vCPUs (AMD EPYC, Intel Xeon).", "rev-vdW-DF2 single point on a slab in our DFT code, with a search for lower electronic states (92 atoms): 537 s on 16 vCPUs (AMD EPYC).", "a search for a fragment's poses with the learned potential PET-MAD (80 atoms): 651 s on 16 vCPUs (AMD EPYC).", "a search for a step's saddles with the learned potential PET-MAD, 2 runs (80 to 100 atoms): 2,164 to 3,919 s each on 16 vCPUs (AMD EPYC).", "a search for a fragment's poses among spectators with the learned potential PET-MAD (100 atoms): 1,160 s on 16 vCPUs (Intel Xeon)."]}